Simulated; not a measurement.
{"formula": "Y5PSe4", "space_group": "I4/mmm", "property": "relaxed structure and formation energy", "method": {"name": "r²SCAN", "program": "dft", "known_error": "On compounds other than oxides and halides in our tests, it missed measured formation enthalpies by 0.06 eV per atom and volumes by 1.6% on average. Its competing phases and elements may have used any of our builds. Put on one zero, their energies agreed within 0.13 meV per atom in nine of ten, but about one magnetic run in fifty ended in another state."}, "notes": ["A learned potential took the relaxation's first steps, and DFT finished it. No distortion of lower symmetry was looked for, except any that an order of spins or orbitals brings, so the crystal may be unstable against one.", "The hull is built from a list of measured and predicted phases of these elements, in the same method. Most of those were relaxed by a learned potential and then loosely by DFT, which in a few left the potential's cell as it was.", "In our tests the cohesive energies of 22 transition metals missed by 0.4 eV per atom on average, and a compound carries its elements' errors in proportion.", "The states at the Fermi level are averaged over about 0.1 eV.", "A label such as Y1 counts that element's sites, in the structure's order.", "The formation energy is relative to hcp Y (ferromagnetic in r²SCAN, unlike the real metal; the moments lower that metal by about 40 meV per Y atom), black P (measured enthalpies usually start from red P or else from white P, which lies higher) and trigonal Se.", "Our list of phases has no other structure of this formula, so none was compared."], "values": {"formation_energy_eV_per_atom": -2.02, "energy_above_hull_meV_per_atom": 26, "cohesive_energy_eV_per_atom": 5.43, "band_gap_eV": 0.0, "states_at_fermi_level_per_eV_per_atom": 0.41, "unenhanced_sommerfeld_coefficient_mJ_per_K2_per_mol_of_atoms": 0.97, "density_g_per_cm3": 5.54, "volume_Å3_per_atom": 23.72, "magnetic_order": "none", "dimensions_of_bonding": 3, "is_polar": false, "nearest_neighbours_Å": {"Y–P": 2.71, "Y–Se": 2.87}, "neighbours": {"Y1": "4 P at 2.86 Å and 2 Se at 2.96 Å [YP₄Se₂ octahedron]", "Y2": "6 Se (4 at 2.87, 1 at 2.88 and 1 at 2.99 Å) [YSe₆ octahedron, angles 85 to 95°]", "Y3": "1 P at 2.71 Å and 5 Se (4 at 2.87 and 1 at 2.98 Å) [YPSe₅ octahedron, angles 85 to 95°]", "P": "6 Y (2 at 2.71 and 4 at 2.86 Å)", "Se1": "6 Y (4 at 2.87, 1 at 2.96 and 1 at 2.99 Å)", "Se2": "6 Y (4 at 2.87, 1 at 2.88 and 1 at 2.98 Å)"}, "shortest_distances_of_other_pairs_Å": {"Y–Y": 3.87}, "lowest_mixture_of_other_formulas": [{"formula": "Y6PSe5", "space_group": "C2/m", "share_of_atoms": 0.6, "formation_energy_eV_per_atom": -2.045, "structure_is_from": "Alexandria"}, {"formula": "Y4PSe3", "space_group": "Cmmm", "share_of_atoms": 0.4, "formation_energy_eV_per_atom": -2.047, "structure_is_from": "Alexandria"}], "energy_above_that_mixture_meV_per_atom": 26}, "structure": {"cell": {"a": 4.042, "c": 29.036}, "sites": [["Y", "2a", 0, 0, 0], ["Y", "4e", 0, 0, 0.205], ["Y", "4e", 0, 0, 0.4068], ["P", "2b", 0, 0, 0.5], ["Se", "4e", 0, 0, 0.102], ["Se", "4e", 0, 0, 0.3043]], "relaxed_in": "r²SCAN", "before_relaxation": {"source": "a calculated one from the Alexandria database", "space_group": "I4/mmm", "cell": {"a": 4.056, "c": 29.118}, "sites": [["Y", "2a", 0, 0, 0], ["Y", "4e", 0, 0, 0.2049], ["Y", "4e", 0, 0, 0.4071], ["P", "2b", 0, 0, 0.5], ["Se", "4e", 0, 0, 0.1021], ["Se", "4e", 0, 0, 0.3043]]}}, "notes_on_the_results": {"notes": ["Through its 4 P and 2 Se, Y1 shares edges with 12 Y, and corners with 6 Y (Y–P/Se–Y 180°). Through its 6 Se, Y2 shares edges with 12 Y, and corners with 6 Y (Y–Se–Y 169 to 180°). Through its 1 P and 5 Se, Y3 shares edges with 12 Y, and corners with 6 Y (Y–P/Se–Y 170 to 180°).", "No lower state came from starting with parallel or opposed spins."]}, "run_times": {"relaxation_and_ground_state": ["The learned potential PET-MAD, first guess at the structure, which DFT may not use (10 atoms): 16 s on 4 vCPUs (AMD EPYC).", "r²SCAN single point, 8 runs (10 atoms): from 8 s (144 k-points, light settings) to 17 s (144 k-points, spin-polarised, light settings) on 4 vCPUs (AMD EPYC), summing to 1.8 min.", "r²SCAN single point, 3 runs (20 atoms, spin-polarised, light settings): from 12 s (72 k-points) to 21 s (100 k-points) on 16 vCPUs (AMD EPYC), summing to 50 s.", "r²SCAN relaxation, 2 runs (10 atoms): 10 s (243 k-points, 5 steps) and 12 s (400 k-points, 4 steps) on 16 vCPUs (AMD EPYC).", "r²SCAN single point with band energies (10 atoms, 200 k-points, bands at 106 k-points): 10 s on 16 vCPUs (AMD EPYC).", "Together these used 30 vCPU-minutes."]}}